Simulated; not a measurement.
{"subject": "Segregation of W to the coincidence interface of Ir(111) with Ta-terminated WC-type TaN(0001)", "series": ["Guests at the coincidence interface of Ir(111) with Ta-terminated WC-type TaN(0001), in which the guest changes", "W at the interfaces of Ir (fcc), in which the other material or the faces that meet changes"], "method": "Plane-wave PAW r²SCAN, at a cutoff of 570 eV, with no spin–orbit coupling, zero-point energy or entropy. The periodic cell has 187 sites and one guest for every 1.02 nm² of the interface, 10.9 Å from its images. Its size is fixed, and its second interface, whose atoms are held, is 13.4 Å away across the Ir. The learned potential PET-MAD proposed forms at the interface from 27 starts. r²SCAN relaxed 7 of those forms, mostly the likeliest to be lowest. The perfect crystal, in a cell of 108 sites, was searched likewise. The starts had the guest both on sites and in holes, and an atom that it replaces goes to the perfect crystal. A guest beside a vacancy wasn't tried, and a large one may lie lower there. Nor was it tried on the sites of the TaN or inside that, where it may lie lower. Relaxations ran to 0.015 eV/Å, looser than the program's default, on 4 k-points with a Gaussian smearing of 0.25 eV. Each energy is a single point on 25 k-points, at a smearing of 0.15 eV, with a search for lower electronic states, extrapolated to no smearing. In those the program solves a few k-points and interpolates to the rest, which isn't its default, and the search's trials take a coarser mesh. The other cells' meshes are about as dense. The other methods are such single points on r²SCAN's lowest structures, scaled to their own volume of Ir: PBEsol (480 eV, lengths × 0.9959) and RPBE (480 eV, lengths × 1.011). Neighbours are an element's atoms up to 1.25 times as far as its nearest. A segregation energy is a form's energy less that of the guest's lowest form in the perfect crystal, so a negative one means that the interface binds it. Whether the guest would dissolve or precipitate isn't tested.", "known_errors": "In our tests on 6 cases at interfaces, twice the area moved the lowest segregation energy by 0.04 eV on average (8% of the mean size, and at most 0.11 eV), and the change in the work of separation by 0.07 eV on average (8% of the mean size, and at most 0.18 eV). Harder searches on other potentials found a form over 0.05 eV lower, in the bulk or at the interface, in none of 20 random cases, and on the faces in 4 of 20. None of those tests had a compound wire or SiO2. ", "lab_check": "Too few measurements could be compared to pass or fail our segregation energies at interfaces. Against the only one, a loosely measured enthalpy at Al's interface with Al₂O₃, r²SCAN bound the guest too weakly, by 57% of the measured size.", "clean_interface": {"method": "r²SCAN", "surface_cells_of_wire_and_partner": [16, 13], "angle_between_their_shortest_lattice_vectors_deg": 13.9, "wire_strain_percent": 0, "partner_principal_strains_percent": [2.7, 2.7], "wire_thickness_A": 13.4, "partner_thickness_A": 10.9, "wire_atoms_in_a_full_layer": 16, "wire_atoms_added_at_the_interface": 0, "wires_outer_layers": [{"atoms": 16, "spacing_from_the_partners_first_layer_A": 2.27}], "pairs_across_the_interface": {"Ir-N": {"shortest_A": 3.61}, "Ir-Ta": {"shortest_A": 2.5, "within_3.73_A": {"pairs_per_nm2": 52.7, "mean_A": 3.01}}}, "work_of_separation_J_m2": 6.1, "work_of_parting_one_layer_within_the_wire_J_m2": 3.76, "found_by": "learned potentials' searches over translations and the number of the wire's atoms, with the lowest forms relaxed in r²SCAN. The orientation and termination were chosen, and the interface was kept sharp."}, "in_the_perfect_crystal": [{"form": "in place of Ir", "r²SCAN": {"site_without_the_guest": {"neighbours": "12 Ir at a mean 2.72 Å", "Voronoi_volume_A3": 14.2}, "guest_to_neighbours_A": {"Ir": [2.7, 2.7, 2.7, 2.7, 2.7, 2.7, 2.7, 2.7, 2.7, 2.7, 2.7, 2.7]}, "guest_Voronoi_volume_A3": 14.0, "largest_move_of_the_host_A": 0.03, "guest_Bader_charge_e": 1.37}}], "at_the_interface": [{"form": "in place of Ir, 3.4 Å from the plane", "such_places_per_nm2": 0.98, "r²SCAN": {"site_without_the_guest": {"neighbours": "12 Ir at a mean 2.73 Å", "Voronoi_volume_A3": 14.3}, "guest_to_neighbours_A": {"Ir": [2.68, 2.68, 2.68, 2.7, 2.7, 2.7, 2.71, 2.71, 2.71, 2.75, 2.75, 2.75]}, "guest_Voronoi_volume_A3": 14.1, "largest_move_of_the_host_A": 0.03, "guest_Bader_charge_e": 1.35, "segregation_energy_eV": 0.16}}, {"form": "in place of Ir, 3.4 Å from the plane", "such_places_per_nm2": 2.93, "r²SCAN": {"site_without_the_guest": {"neighbours": "12 Ir at a mean 2.72 Å", "Voronoi_volume_A3": 14.3}, "guest_to_neighbours_A": {"Ir": [2.65, 2.68, 2.68, 2.69, 2.7, 2.7, 2.71, 2.71, 2.74, 2.75, 2.75, 2.81]}, "guest_Voronoi_volume_A3": 14.2, "largest_move_of_the_host_A": 0.04, "guest_Bader_charge_e": 1.33, "segregation_energy_eV": 0.22}}, {"form": "in place of Ir, 3.4 Å from the plane", "such_places_per_nm2": 2.93, "r²SCAN": {"site_without_the_guest": {"neighbours": "12 Ir at a mean 2.74 Å", "Voronoi_volume_A3": 14.6}, "guest_to_neighbours_A": {"Ir": [2.67, 2.69, 2.71, 2.71, 2.71, 2.71, 2.72, 2.72, 2.73, 2.75, 2.78, 2.84]}, "guest_Voronoi_volume_A3": 14.3, "largest_move_of_the_host_A": 0.04, "guest_Bader_charge_e": 1.32, "segregation_energy_eV": 0.26}}, {"form": "in place of Ir, 3.4 Å from the plane", "such_places_per_nm2": 2.93, "r²SCAN": {"site_without_the_guest": {"neighbours": "12 Ir at a mean 2.73 Å", "Voronoi_volume_A3": 14.4}, "guest_to_neighbours_A": {"Ir": [2.67, 2.67, 2.69, 2.69, 2.7, 2.7, 2.71, 2.71, 2.72, 2.75, 2.79, 2.84]}, "guest_Voronoi_volume_A3": 14.2, "largest_move_of_the_host_A": 0.03, "guest_Bader_charge_e": 1.33, "segregation_energy_eV": 0.27}}, {"form": "in place of Ir, 3.4 Å from the plane", "such_places_per_nm2": 2.93, "r²SCAN": {"site_without_the_guest": {"neighbours": "12 Ir at a mean 2.73 Å", "Voronoi_volume_A3": 14.4}, "guest_to_neighbours_A": {"Ir": [2.68, 2.68, 2.69, 2.69, 2.7, 2.7, 2.73, 2.73, 2.74, 2.74, 2.75, 2.77]}, "guest_Voronoi_volume_A3": 14.2, "largest_move_of_the_host_A": 0.03, "guest_Bader_charge_e": 1.33, "segregation_energy_eV": 0.29}}, {"form": "in place of Ir, 3.5 Å from the plane (the tightest site)", "such_places_per_nm2": 2.93, "r²SCAN": {"site_without_the_guest": {"neighbours": "12 Ir at a mean 2.71 Å", "Voronoi_volume_A3": 14.1}, "guest_to_neighbours_A": {"Ir": [2.65, 2.65, 2.69, 2.69, 2.69, 2.7, 2.7, 2.71, 2.73, 2.73, 2.75, 2.75]}, "guest_Voronoi_volume_A3": 14.0, "largest_move_of_the_host_A": 0.03, "guest_Bader_charge_e": 1.33, "segregation_energy_eV": 0.34}}, {"form": "in place of Ir, 1.2 Å from the plane (the roomiest site)", "such_places_per_nm2": 2.93, "r²SCAN": {"site_without_the_guest": {"neighbours": "2 Ta at a mean 2.80 Å and 9 Ir at a mean 2.74 Å", "Voronoi_volume_A3": 15.0}, "guest_to_neighbours_A": {"Ir": [2.6, 2.63, 2.63, 2.68, 2.68, 2.68, 2.73, 2.75, 2.87], "Ta": [2.66, 3.22, 3.25]}, "guest_Voronoi_volume_A3": 14.8, "largest_move_of_the_host_A": 0.12, "guest_Bader_charge_e": 0.95, "segregation_energy_eV": 1.13}}], "lowest_form": {"segregation_energy_eV": {"r²SCAN": 0.16, "PBEsol": 0.13, "RPBE": 0.14}, "agreement": "The methods agree on the sign. In r²SCAN, PBEsol and RPBE the guest prefers the bulk. They span 0.03 eV, or 19% of the largest."}, "cohesion": {"method": "The cell is parted between its two materials by 13 Å of vacuum, with a dipole correction, and relaxed. The change in the work of separation is the guest's energy on the faces less that in its lowest form at the interface (Rice and Wang's measure), so a positive one strengthens it and a negative one embrittles it. This is ideal brittle parting, with no plasticity, and it matters only as far as the guest gathers there. r²SCAN relaxed 3 of the potential's forms on the faces. The two materials stay joined at the cell's second interface.", "lab_check": "This sort missed its lab check, of the sign of a guest's effect on adhesion. With the guest in the lowest form that counted on either face, r²SCAN (in some cases r²SCAN+rVV10) had the right sign in 12 of 13 cases where it lowers a measured adhesion, and in 6 of 11 where it raises one (3 of 11 before we found values on oxides' faces unsound, and stopped counting them). With the guest kept on the wire's face those were 9 of 13 and 9 of 11. Most of the measurements are loose, and a bare face can be far more reactive than a real one.", "doubts": ["Some of these results are doubtful; see the notes after them."], "with_the_guest_on_the_face_of_the_wire": {"form": "in place of Ir, 2.1 Å beneath the outermost plane of the face of Ir", "r²SCAN": {"site_without_the_guest": {"neighbours": "12 Ir at a mean 2.71 Å", "Voronoi_volume_A3": 14.0}, "guest_to_neighbours_A": {"Ir": [2.62, 2.62, 2.62, 2.69, 2.7, 2.7, 2.7, 2.7, 2.7, 2.76, 2.76, 2.77]}, "guest_Voronoi_volume_A3": 13.8, "largest_move_of_the_host_A": 0.04, "guest_Bader_charge_e": 1.42, "change_in_work_function_eV": -0.04, "segregation_energy_eV": -0.24}, "change_in_work_of_separation_eV_per_guest": {"r²SCAN": -0.39, "PBEsol": -0.34, "RPBE": -0.36}}, "with_the_guest_on_the_face_of_the_other_material": {"form": "added, 1.9 Å beyond the outermost plane of the face of TaN", "r²SCAN": {"guest_to_neighbours_A": {"Ta": [2.57, 2.57, 2.57]}, "largest_move_of_the_host_A": 0.06, "guest_Bader_charge_e": -0.69, "change_in_work_function_eV": -0.54}}, "notes_on_the_results": {"doubts": ["In r²SCAN, on the faces, the cell without the guest is magnetic, which may be an artefact.", "The clean Ir parts more easily within itself, so this isn't where the joint would break, and its own atoms may also gain by staying on the other face."]}}, "structure": {"about": "The lowest form at the interface, relaxed in r²SCAN, in Å, from the guest outwards. The interface is normal to z.", "cell": [[10.875, 0.0, 0.0], [-5.437, 9.418, 0.0], [-5.437, 3.139, 24.319]], "atoms": "W 0.00 0.00 0.00; Ir -1.37 2.30 -0.02; Ir -1.31 -2.34 -0.02; Ir 2.68 0.04 -0.02; Ir 1.38 -2.32 -0.04; Ir -2.70 -0.04 -0.04; Ir 1.32 2.36 -0.04; Ir 0.01 -1.56 -2.22; Ir 1.34 0.79 -2.22; Ir -1.35 0.77 -2.22; Ir 1.37 -0.75 2.26; Ir -0.03 1.56 2.27; Ir -1.34 -0.81 2.27; Ir 2.74 -1.56 -2.23; Ir -2.73 -1.59 -2.24; Ir -0.02 3.16 -2.24; Ir 2.69 1.69 2.23; Ir -2.80 1.48 2.23; Ir 0.12 -3.17 2.23; Ta 0.00 0.00 4.49; Ir -2.70 -3.05 2.27; Ir -1.30 3.87 2.27; Ir 4.00 -0.81 2.27; Ir 0.05 -4.69 -0.09; Ir -4.09 2.30 -0.09; Ir 4.04 2.39 -0.09; Ir 0.01 4.70 0.01; Ir 0.00 1.58 -4.43; Ir -1.37 -0.79 -4.43; Ir 4.07 -2.36 0.01; Ir 1.37 -0.79 -4.43; Ir -4.08 -2.34 0.01; Ir -1.35 -3.92 -2.26; Ir 4.07 0.79 -2.26; Ir -2.72 3.13 -2.26; Ir 1.38 -3.91 -2.26; Ir 2.70 3.15 -2.26; Ir -4.08 0.76 -2.26; Ir 2.76 -3.27 2.30; Ir 1.45 4.03 2.30; Ir -4.21 -0.76 2.30; Ir 5.40 -0.01 -0.04; Ir -2.71 -4.67 -0.04; Ir -2.69 4.68 -0.04; Ta 2.11 -2.12 4.51; Ta 0.78 2.89 4.51; Ta -2.89 -0.77 4.51; Ta -0.94 -2.94 4.50; Ta -2.08 2.28 4.50; Ta 3.02 0.66 4.50; Ir -2.73 1.60 -4.48; Ir 2.75 1.56 -4.48; Ir -0.02 -3.16 -4.48; Ir -4.05 3.83 2.08; Ir 5.44 -1.57 -2.22; Ir 4.08 -3.92 -2.22; Ir 1.36 3.92 -4.46; Ir -4.07 -0.79 -4.46; Ir 2.72 -3.13 -4.46; Ir 4.09 -0.80 -4.46; Ir -1.36 3.94 -4.46; Ir -2.74 -3.15 -4.47; Ir -5.53 1.59 2.08; N 0.40 -1.69 5.95; N 1.26 1.19 5.95; N -1.66 0.50 5.95; Ir 0.00 0.00 -6.58; Ir -5.44 3.14 -2.28; Ir 5.44 -3.14 2.40; Ta -4.89 1.41 4.50; N -0.83 3.41 5.99; N 3.37 -0.99 5.99; N -2.54 -2.43 5.99; Ta 5.10 -1.47 4.54; Ta -1.28 5.15 4.54; Ta -3.82 -3.68 4.54; Ir -2.70 0.05 -6.66; Ir 1.40 2.31 -6.66; Ir 1.31 -2.37 -6.66; Ir -1.41 -2.37 -6.65; Ir 2.76 -0.04 -6.65; Ir -1.34 2.41 -6.65; Ir -5.42 1.56 -4.47; Ir -4.08 3.94 -4.47; Ta 0.00 0.00 7.37; N -3.75 2.69 5.95; N 2.06 4.08 5.99; N 2.50 -3.83 5.99; N -4.57 -0.25 5.99; Ta -4.21 4.48 4.50; Ir 5.44 -3.14 -4.48; Ta 0.84 2.89 7.38; Ta 2.08 -2.17 7.38; Ta -2.92 -0.72 7.38; Ta -2.09 2.19 7.38; Ta 2.94 0.71 7.38; Ta -0.85 -2.90 7.38; Ir -6.73 4.00 2.08; Ir 6.79 -3.92 -2.22; Ir 4.07 -2.37 -6.70; Ir -4.07 2.39 -6.69; Ir -0.03 -4.72 -6.69; Ir 4.10 2.33 -6.69; Ir 2.69 -4.69 -6.69; Ir 5.47 0.01 -6.69; N 5.44 -3.14 6.01; Ir -1.27 0.85 -8.79; Ir 1.38 0.67 -8.79; Ir -0.11 -1.53 -8.79; N -1.67 0.49 8.81; N 1.26 1.20 8.81; N 0.41 -1.69 8.81; Ta -5.01 1.45 7.37; Ir -6.81 3.91 -4.47; Ta -1.26 5.08 7.39; Ta 5.03 -1.45 7.39; Ta -3.77 -3.63 7.39; N -6.67 1.90 5.95; Ta -7.21 3.53 4.50; Ir 0.11 3.14 -8.93; Ir -2.78 -1.47 -8.93; Ir 2.66 -1.67 -8.93; N -0.84 3.38 8.81; N 3.34 -0.97 8.81; N -2.51 -2.41 8.81; Ta -4.19 4.35 7.37; N -5.89 4.82 5.95; Ir 6.79 -2.34 -6.70; Ir 5.46 -4.71 -6.70; Ir 2.75 2.96 -9.01; Ir -3.94 0.89 -9.01; Ir 1.20 -3.86 -9.01; Ir -2.67 3.26 -8.98; Ir 4.16 0.68 -8.98; Ir -1.49 -3.95 -8.98; N -4.59 -0.23 8.81; N -3.76 2.67 8.81; Ta 0.00 0.00 10.24; Ir 5.43 -1.62 -8.98; Ir 4.12 -3.91 -8.98; Ta 0.84 2.89 10.24; Ta 2.08 -2.17 10.24; Ta -2.92 -0.72 10.24; Ta -2.09 2.19 10.25; Ta 2.94 0.72 10.25; Ta -0.85 -2.90 10.25; N 5.44 -3.14 8.81; N -2.94 5.56 8.81; Ta -7.11 3.61 7.37; Ir -5.44 3.14 -9.06; N -6.68 1.93 8.81; Ta 1.23 1.35 -11.20; Ta -1.78 0.39 -11.20; Ta 0.56 -1.74 -11.20; Ta -1.26 5.08 10.23; Ta -5.01 1.45 10.25; Ir 8.15 -4.74 -6.69; N -5.86 4.82 8.81; Ta 3.36 -0.85 -11.20; N 1.26 1.19 11.67; N -1.67 0.49 11.67; N 0.40 -1.69 11.67; Ta -5.85 -1.45 10.23; Ir 6.76 -3.89 -8.98; Ta -4.19 4.35 10.25; Ta 2.56 -3.92 -11.20; Ta -3.83 2.60 -11.23; Ta 4.16 2.02 -11.23; Ta -0.33 -4.62 -11.23; N -0.83 3.41 11.63; N 3.37 -0.99 11.63; N -2.54 -2.43 11.63; N -4.57 -0.26 11.64; N -3.76 2.70 11.67; Ta 6.20 -0.25 -11.20; Ta 5.44 -3.14 -11.22; Ta -7.11 3.61 10.25; N -8.78 4.09 8.81; N 5.44 -3.14 11.61; N -2.93 5.59 11.64; Ta 4.50 -6.08 -11.20; N -6.66 1.90 11.67; N -5.90 4.82 11.67; Ta 8.45 -2.49 -11.20; Ta 7.55 -5.25 -11.20; Ta -9.21 5.79 10.23; N -8.81 4.08 11.64"}, "run_times": ["relaxations with the learned potential PET-MAD, which propose the guest's sites, 3 runs (108 to 187 atoms): 211 to 293 s each on 16 vCPUs (AMD EPYC).", "r²SCAN relaxation, 4 runs (108 to 109 atoms): 135 to 548 s each on 8 vCPUs (AMD EPYC).", "r²SCAN single point, with a search for lower electronic states, in the DFT code (108 atoms): 302 s on 16 vCPUs (AMD EPYC).", "r²SCAN single point, with a search for lower electronic states, in the DFT code, 3 runs (108 to 188 atoms): 51 to 509 s each on one H100.", "PBEsol stresses of the perfect crystal, for its lattice, in the DFT code (1 atoms): 5 s on 16 vCPUs (AMD EPYC).", "PBEsol single point, with a search for lower electronic states, in the DFT code (108 atoms): 134 s on 16 vCPUs (Intel Xeon).", "PBEsol single point, with a search for lower electronic states, in the DFT code, 3 runs (108 to 187 atoms): 21 to 55 s each on one H200.", "RPBE stresses of the perfect crystal, for its lattice, in the DFT code (1 atoms): 5 s on 16 vCPUs (AMD EPYC).", "RPBE single point, with a search for lower electronic states, in the DFT code (108 atoms): 194 s on 16 vCPUs (AMD EPYC).", "RPBE single point, with a search for lower electronic states, in the DFT code, 3 runs (108 to 187 atoms): 22 to 76 s each on one H200.", "r²SCAN relaxation, 9 runs (187 atoms): 399 to 1,326 s each on 16 vCPUs (AMD EPYC, Intel Xeon).", "r²SCAN single point, with a search for lower electronic states, in the DFT code, 8 runs (187 atoms): 1,062 to 2,146 s each on 32 vCPUs (AMD EPYC, Intel Xeon).", "PBEsol single point, with a search for lower electronic states, in the DFT code, 3 runs (187 to 188 atoms): 50 to 76 s each on one H100.", "RPBE single point, with a search for lower electronic states, in the DFT code, 3 runs (187 to 188 atoms): 51 to 92 s each on one H100.", "r²SCAN relaxation (187 atoms): 54 s on one H200.", "r²SCAN relaxation (187 atoms): 1,665 s on 32 vCPUs (Intel Xeon 6975P-C).", "r²SCAN relaxation, in which at least one calculation stopped for want of memory: 4,592 s on 32 vCPUs (Intel Xeon 6975P-C).", "r²SCAN relaxation, 3 runs (187 to 188 atoms): 53 to 96 s each on one H100.", "r²SCAN single point, with a search for lower electronic states, in the DFT code (187 atoms): 296 s on one H200."]}